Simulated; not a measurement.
{"formula": "Fr2KBr3", "space_group": "P-3m1", "property": "spin–orbit splittings at the band edges", "method": {"name": "r²SCAN with spin–orbit coupling", "program": "dft", "known_error": "In our tests on 11 semiconductors with no atom heavier than tellurium, r²SCAN's split-off energies were typically 5% under the measured ones (in Carrier and Wei, arXiv:cond-mat/0403409), while its gaps are usually too narrow, and its spin splittings have had only one test against measurement (Sakano et al., arXiv:1205.3005)."}, "notes": ["The bands, and so the gap, were made self-consistent with spin–orbit coupling, with no atom moved.", "The crystal has an inversion, which with time reversal keeps every level twofold, so no band's spins are split.", "The remaining notes are on the crystal's structure and ground state.", "Nearly all the compounds of Fr from which the hull is built are copies of like elements' compounds, so a missing competing phase is likelier than usual.", "The gap of a halide in r²SCAN+rVV10 is typically 25 to 35% too narrow, by our tests.", "With spin–orbit coupling a gap in r²SCAN+rVV10 is usually too narrow, so it needn't be nearer the real one than the gap without."], "caution": "Some of these results are doubtful; see the notes after them.", "values": {"r²SCAN_gap_without_the_coupling_eV": 4.55, "r²SCAN_gap_with_the_coupling_eV": 4.37, "valence_top_at": "Γ", "conduction_bottom_at": "Γ", "valence_spin_splitting_meV": 0, "valence_spin_splitting_coefficient_α_eV_Å": 0, "conduction_spin_splitting_meV": 0, "conduction_spin_splitting_coefficient_α_eV_Å": 0}, "structure": {"cell": {"a": 4.946, "c": 12.576}, "sites": [["Fr", "2d", "1/3", "2/3", 0.3188], ["K", "1a", 0, 0, 0], ["Br", "1b", 0, 0, 0.5], ["Br", "2d", "1/3", "2/3", 0.8629]], "relaxed_in": "r²SCAN+rVV10", "starting_structure": "a guess, made by putting other elements into another crystal's structure, with its cell estimated from like compounds, by learned potentials and a fit to DFT's volumes"}, "ground_state": {"method": "r²SCAN+rVV10", "program": "dft", "energy_above_hull_meV_per_atom": 49, "magnetic_order": "none"}, "notes_on_the_results": {"notes": ["Without the coupling, the valence edge at Γ has three levels within 58 meV. With it, the second pair of levels there lies 60 meV lower than the first, and the third 341 meV lower. The closest fit to one threefold level has a split-off energy of 307 meV. That doesn't count as a value, since without the coupling another level lies only 248 meV beyond them, and may be among those pairs.", "Without the coupling, the conduction edge isn't a threefold level that lies clear of the other bands, so it gets no split-off energy."]}, "run_times": {"this_property": ["r²SCAN single point, 2 runs (6 atoms): 5 s (50 k-points) and 7 s (144 k-points) on 4 vCPUs (AMD EPYC).", "r²SCAN single point with band energies, 2 runs (6 atoms, 50 k-points): 4 s (bands at 3 k-points) and 9 s (bands at 51 k-points) on 4 vCPUs (AMD EPYC).", "r²SCAN+SOC single point with band energies (6 atoms, 50 k-points, with a search for the band edges over many further k-points): 52 s on 16 vCPUs (AMD EPYC).", "Together these used 16 vCPU-minutes."]}}